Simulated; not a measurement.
{"formula": "Ba4AgSb3O12", "space_group": "Im-3m", "property": "lattice thermal conductivity", "of": {"temperature_K": 300}, "method": {"name": "the phonons' Boltzmann equation with three-phonon, four-phonon and isotope scattering, and wave-like tunnelling between branches, on forces from r²SCAN", "program": "The DFT code, phono3py 4.13 and FourPhonon 1.3, with our own scripts for the force constants", "known_error": "In our test of r²SCAN near 300 K on 7 crystals with such strongly damped phonons, it was typically a factor of 1.4 from the measured value, and mostly too low."}, "notes": ["The crystal is taken as perfectly ordered, and any mixing of its elements on one kind of site, as in a solid solution, would usually lower the conductivity, and greatly if their masses differ widely.", "The conductivity is a mean over directions, for the perfect lattice as it is at 0 K, whether or not that survives to this temperature.", "The force constants were fitted to the forces in 34 randomly displaced supercells, with Born charges found by perturbation theory with r²SCAN.", "The strongest bonds set the cubic forces' share, which says little of a loosely held atom.", "The carriers' medians are weighted by the heat that each mode carries, and that of the free path needn't be the product of the other two. These medians follow whichever modes still carry the heat, so more scattering can raise them.", "Branches are counted from the lowest at each wavevector.", "The phonons' mesh has 343 wavevectors, and a listed mode's share of the heat is that of all its equivalent wavevectors together. The modes nearest Γ also stand for the longer waves that the mesh misses, so their shares, and those of the lowest frequencies, depend on the mesh. The four-phonon rates are sampled at random, so the lifetime and share of a mode that is scattered mostly that way can be far off.", "Tunnelling between branches is in the conductivity, and is left out of the shares of the heat and of the medians.", "An element's sites are numbered in the order in which the structure lists them.", "Wavevectors q are in the reciprocal axes of the conventional cell.", "The values leave out spin–orbit coupling.", "The remaining notes are on the crystal's structure and ground state.", "r²SCAN puts Cu's and Ag's filled d levels too high, so such a compound's gap is typically 0.8 to 1.5 eV too narrow, and can close."], "caution": "Some of these results are doubtful; see the notes after them.", "structure": {"cell": {"a": 8.362}, "sites": [["Ag", "2a", 0, 0, 0], ["Ba", "8c", 0.25, 0.25, 0.25], ["Sb", "6b", 0, 0.5, 0.5], ["O", "12d", 0.25, 0, 0.5], ["O", "12e", 0.2739, 0, 0]], "relaxed_in": "r²SCAN", "starting_structure": "a calculated one from the Alexandria database"}, "values": {"conductivity_W_per_m_K": 1.6, "isotopically_pure_conductivity_W_per_m_K": 1.7, "conductivity_in_100_nm_grains_W_per_m_K": 1.5, "frequency_below_which_heat_is_carried_in_100_nm_grains_cm-1": {"50%": 90, "90%": 305}, "percent_of_heat_by_the_lowest_three_branches_in_100_nm_grains": 41, "lattice_thermal_diffusivity_mm2_per_s": 0.69, "isochoric_heat_capacity_MJ_per_m3_K": 2.37, "heat_carriers": {"median_free_path_nm": 2.1, "median_speed_km_per_s": 2.2, "median_lifetime_ps": 1.2, "percent_of_heat_capacity_that_carries_half_the_heat": 3.9}, "frequency_below_which_heat_is_carried_cm-1": {"50%": 77, "90%": 296}, "percent_of_heat_by_frequency_cm-1": {"0 to 50": 35, "50 to 100": 21, "100 to 150": 18, "150 to 200": 9, "200 to 250": 4, "250 to 300": 4, "300 to 350": 3, "350 to 400": 2, "over 400": 4}, "percent_of_heat_by_branch": {"1": 15, "2": 18, "3": 13, "4": 5, "5": 1, "6": 1, "7 to 60": 48}, "modes_that_carry_the_most_heat": [{"branch": 3, "at": "q = (1/7, 1/7, 0)", "equivalent_wavevectors": 12, "frequency_cm-1": 43, "speed_km_per_s": 5.1, "lifetime_ps": 4.5, "percent_of_heat": 10.1}, {"branch": 2, "at": "q = (1/7, 1/7, 0)", "equivalent_wavevectors": 12, "frequency_cm-1": 25, "speed_km_per_s": 2.9, "lifetime_ps": 8.7, "percent_of_heat": 6.3}, {"branch": 1, "at": "q = (1/7, 1/7, 0)", "equivalent_wavevectors": 12, "frequency_cm-1": 23, "speed_km_per_s": 2.7, "lifetime_ps": 8.5, "percent_of_heat": 5.4}, {"branch": 2, "at": "q = (2/7, 1/7, 1/7)", "equivalent_wavevectors": 24, "frequency_cm-1": 40, "speed_km_per_s": 2.5, "lifetime_ps": 3.6, "percent_of_heat": 2.8}, {"branch": 1, "at": "q = (2/7, 1/7, 1/7)", "equivalent_wavevectors": 24, "frequency_cm-1": 40, "speed_km_per_s": 2.5, "lifetime_ps": 3.5, "percent_of_heat": 2.8}, {"branch": 4, "at": "q = (2/7, 1/7, 1/7)", "equivalent_wavevectors": 24, "frequency_cm-1": 71, "speed_km_per_s": 3.9, "lifetime_ps": 1.3, "percent_of_heat": 2.5}, {"branch": 3, "at": "q = (2/7, 0, 0)", "equivalent_wavevectors": 6, "frequency_cm-1": 61, "speed_km_per_s": 4.8, "lifetime_ps": 2.2, "percent_of_heat": 1.8}, {"branch": 2, "at": "q = (3/7, 2/7, 1/7)", "equivalent_wavevectors": 48, "frequency_cm-1": 57, "speed_km_per_s": 2.0, "lifetime_ps": 2.0, "percent_of_heat": 1.8}], "heat_capacity_weighted_anharmonic_linewidth_percent_of_frequency": 5.9, "cubic_forces_at_classical_thermal_displacements_percent_of_harmonic": 18, "four_phonon_percent_of_heat_carrying_phonons_scattering": 22, "tunnelling_percent_of_conductivity": 36}, "ground_state": {"method": "r²SCAN", "program": "dft", "energy_above_hull_meV_per_atom": 0, "magnetic_order": "none"}, "notes_on_the_results": {"notes": ["The conductivity would be 24% higher without four-phonon scattering, and 1% lower in the relaxation-time approximation.", "Our own correction for the longest sound waves, which phono3py's mesh samples poorly, gives 7% of the conductivity.", "The grains' walls are taken to scatter every phonon. The conductivity in grains includes 0.58 W/(m K) of tunnelling, which was calculated again with the walls' scattering added to the modes' widths.", "Tunnelling isn't calculated again for the mean values without four-phonon scattering and with one isotope of each element, but is held at 0.58 W/(m K).", "By the fitted force constants, the lowest optical mode at Γ is 59 cm⁻¹, with 100% of its kinetic energy on Ba; and the lowest mode of the waves that double the cell, at H, is 18 cm⁻¹, with 97% of its kinetic energy on O (53% on O1 and 44% on O2). Under 40 cm⁻¹ the fit can be off by tens of cm⁻¹, and can hide a weak instability. A mode can be low because its atoms are heavy, so these shares needn't show which atom is held most loosely.", "At 300 K its phonons are strongly damped. Heat then also shifts their frequencies, which is left out, and can change the value by a third or more.", "A separate calculation of its harmonic spectrum, by frozen waves, found no imaginary mode at its own wavevectors."]}, "run_times": {"this_property": ["Drawing of randomly displaced supercells: 1 s on 4 vCPUs (AMD EPYC).", "r²SCAN single point, 38 runs: from 17 s (60 atoms, 18 k-points) to 2.5 min (100 atoms, 50 k-points) on 16 vCPUs (AMD EPYC), summing to 29 min.", "r²SCAN DFPT permittivity and Born charges with their ground state (20 atoms, 5×5×5 k-mesh, further k-points of its own for the field's response): 39 s on 16 vCPUs (AMD EPYC).", "phono3py and FourPhonon, phonon Boltzmann transport with three-phonon scattering and randomly sampled four-phonon processes, after a fit of force constants to given forces (20 atoms, 343 three-phonon q-points): 1.9 min on 16 vCPUs (AMD EPYC).", "Together these used 8.3 vCPU-hours."]}}